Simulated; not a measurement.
{"kind": "the pinning of a ferroelectric domain wall by a point defect", "material": "AlN", "phase": "wurtzite (P6₃mc), whose non-polar parent has flat hexagonal layers. That phase is assumed, and needn't be the stable one, nor switch in practice", "condition": "on its own relaxed lattice", "wall": "180° wall on (21-30), an IDB* with a kink every 2½ cells, whose step moves those kinks", "defect": "Sc in place of Al paired with Sc in place of Al, neutral", "site": "at (0.333, 0.667, 0) and (−0.667, −0.333, 0) of the non-polar parent's cell", "method": "Plane-wave PAW DFT at 0 K, with no applied field and no zero-point energy, in our DFT code, whose builds are named with the runs below. The main method is r²SCAN+rVV10, on whose forces the structures were relaxed. The periodic cell has 216 sites and two walls, and is 27 Å long. Its vectors are held at the clean cell's, midway through a step. The defect repeats every 8.2 Å along the wall, one to 82 Å², and every energy is for that area. One wall was put at 8 places, 1.0 Å apart. At each, the defect began on its own site, wherever the switching had carried that, and its diffusion wasn't searched. Deep in a domain the defect lies 8.3 Å or more from either wall. Each time DFT relaxed it, the learned potential PET-MAD then relaxed 11 shaken copies, and DFT tried the lowest other forms that it found, and those from the wall's other places, if any. A wall's stated distance leaves out any slide or lean of under a fifth of a step. At its lowest place, the host's moves and any empty site count from a clean cell whose wall lies only about there, which can shift them by 0.1 Å or more. A climbing elastic band joins each place to the next. It began on the clean wall's path, and on another too where PET-MAD found a lower one from other orders of the moving rows. The values in r²SCAN, PBEsol, LDA and HSE06 are single points on the main method's structures, stretched to each one's own lattice, which tend to agree better than separate relaxations would. Our DFT code's energies are on a shifted 2×2×1 k-mesh, at a cutoff of 540 eV (510 in HSE06). Its search for lower electronic states was on for each of those points, which were closed shells, without spin.", "numerical_checks": "For 55 cases in AlN, GaN and ZnO, a cell of 1.5 or 2 times the area, with longer columns, changed 54 bindings by 0.012 eV on average (7% of their mean size, and 0.15 eV at most, though some under 0.04 eV rose by half or more), and one by 0.22 eV, or 46% (GaN's N vacancy with a charge of +3, which took another form in the wider cell). But the barrier through the defect, less the clean wall's, fell in 46 of the 47 that have one, on average by about 100% of its mean size, and in nine enough to change its sign. For three defects in PbTiO₃, at 2.25 times the area, those two changes were 27% and 87%. For six at HfO₂'s Pbca wall, at twice the area, they were 7% and 104%, and for a charged vacancy the second changed sign. At another of HfO₂'s (010) walls three bindings fell by 8 to 38%, most for a charged vacancy that had held the wall partway through a step. So barriers, and such bindings, hold only for the cell that is named. Other walls of fluorites, and the niobates, hadn't been compared so. In 16 cases VASP's bindings on the same structures differed by 4% on average. Three times as many shaken copies changed none of 15 defects in AlN, HfO₂ and PbTiO₃ by over 1 meV, but shakes can miss a lower form altogether. Only fluorites can have had such starts, and the method says if they did. ", "series": ["The 180° wall on (21-30), an IDB* with a kink every 2½ cells, whose step moves those kinks, in AlN, on its own relaxed lattice, with a defect at (0.333, 0.667, 0) and (−0.667, −0.333, 0) of the non-polar parent's cell, in a supercell of 216 sites, changing the defect", "The 180° wall on (21-30), an IDB* with a kink every 2½ cells, whose step moves those kinks, in AlN, with Sc in place of Al paired with Sc in place of Al, neutral, at (0.333, 0.667, 0) and (−0.667, −0.333, 0) of the non-polar parent's cell, changing the cell's width"], "lab_check": "No measured barrier or binding energy was found, nor any directly measured wall energy, so those are unchecked. The main method met five of six marks on walls' structure and gap, which were set beforehand. At GaN's (10-10) wall one domain's Ga layers lie 7.5 pm along c from the other's N layers, against a measured 8 ± 1 (7% less), and the wall expands by 4.7 pm, against 0 ± 4, which is the miss (1.7% of the planes' spacing; Labat et al., doi:10.1021/acsnano.5b03857). That plane is lower than (11-20), as is seen. The gap there is unchanged within 0.4%, where luminescence suggests a fall of 0.55% (arXiv:1607.04036). That met its mark only barely, so small changes of a gap shouldn't be trusted. In GaN with 31% Sc, the steps between facing columns are 2% larger for the metals, and 15% smaller for N, than those imaged in a film that its authors modelled at that share (arXiv:2312.08645).", "frame": "The wall lies in the xy plane, with the domain A above it and B below, and a step moves it upwards, so that B grows. From the non-polar parent, A's cations are shifted against its anions towards +x, and B's towards −x, and at a 90° wall both towards +z as well. A row is a line of atoms along x.", "meanings": "The binding energy is how far the lowest of the wall's places lies below the defect deep in the domain that it prefers. It's about zero or negative for a defect that repels the wall. The highest climb is the largest rise from any place to a later one as the wall passes, where steps beyond those calculated are taken to have the clean barrier.", "binding_energy_eV": {"r²SCAN+rVV10": 0.051, "r²SCAN": 0.044, "PBEsol": 0.065, "LDA": 0.07, "HSE06": 0.054}, "energy_deep_in_B_less_that_deep_in_A_eV": {"r²SCAN+rVV10": 0.0, "r²SCAN": 0.0, "PBEsol": 0.0, "LDA": 0.0, "HSE06": 0.0}, "clean_wall's_barrier_eV": {"r²SCAN+rVV10": 1.025, "r²SCAN": 1.027, "PBEsol": 0.94, "LDA": 0.976, "HSE06": 1.011}, "highest_climb_to_pass_the_defect_upwards_and_downwards_eV": {"r²SCAN+rVV10": [1.143, 1.128], "r²SCAN": [1.143, 1.128], "PBEsol": [1.023, 1.016], "LDA": [1.065, 1.057], "HSE06": [1.114, 1.101]}, "agreement": "The methods agree on the sign of the defect's binding energy to the wall, and span 37% of the largest value. The methods agree on the sign of the highest climb to pass the defect, in the harder direction, less the clean wall's barrier, and span 30% of the largest value.", "as_the_wall_passes": {"states": ["defect deep in A", "wall 3.9 Å below the pair's middle", "top of band 1", "wall 2.9 Å below the pair's middle", "top of band 2", "wall 1.9 Å below the pair's middle", "top of band 3", "wall 0.8 Å below the pair's middle", "top of band 4", "wall 0.2 Å above the pair's middle", "top of band 5", "wall 1.2 Å above the pair's middle", "top of band 6", "wall 2.2 Å above the pair's middle", "top of band 7", "wall 3.2 Å above the pair's middle", "defect deep in B"], "energies_eV": {"r²SCAN+rVV10": [0.0, 0.023, 1.053, -0.051, 0.985, -0.043, 0.825, 0.018, 1.092, 0.019, 1.073, 0.038, 0.848, -0.036, 1.056, 0.031, 0.0], "r²SCAN": [0.0, 0.022, 1.058, -0.044, 0.994, -0.036, 0.842, 0.025, 1.099, 0.025, 1.082, 0.044, 0.865, -0.029, 1.059, 0.032, 0.0], "PBEsol": [0.0, 0.016, 0.946, -0.065, 0.885, -0.061, 0.733, -0.012, 0.958, -0.01, 0.956, 0.005, 0.753, -0.058, 0.944, 0.019, 0.0], "LDA": [0.0, 0.018, 0.981, -0.07, 0.917, -0.065, 0.757, -0.013, 0.996, -0.012, 0.991, 0.004, 0.776, -0.062, 0.983, 0.022, 0.0], "HSE06": [0.0, 0.018, 1.033, -0.054, 0.968, -0.047, 0.813, 0.008, 1.06, 0.009, 1.049, 0.027, 0.836, -0.042, 1.029, 0.025, 0.0]}}, "in_r²SCAN+rVV10": {"clean_wall_energy_mJ_per_m2": 292, "single_domain": {"lattice_Å": {"a": 3.104, "c": 4.973}, "change_of_polarisation_as_the_wall_passes_by_Berry_phases_µC_per_cm2": 269.7}, "deep_in_A": {"Sc in place of Al": {"distances_to_the_nearest_counter_ions_Å": [2.01, 2.03, 2.04, 2.08, 2.98], "Bader_charge": 1.88}, "the second Sc in place of Al": {"distances_to_the_nearest_counter_ions_Å": [2.01, 2.03, 2.04, 2.08, 2.98], "Bader_charge": 1.87}, "from_the_first_part_to_the_second_Å": [0.0, 0.62, -3.16], "furthest_move_of_a_host_atom": "N, by 0.21 Å"}, "deep_in_B": {"Sc in place of Al": {"distances_to_the_nearest_counter_ions_Å": [2.01, 2.03, 2.04, 2.08, 2.98], "Bader_charge": 1.88}, "the second Sc in place of Al": {"distances_to_the_nearest_counter_ions_Å": [2.01, 2.03, 2.04, 2.08, 2.98], "Bader_charge": 1.87}, "from_the_first_part_to_the_second_Å": [0.0, 0.62, -3.16], "furthest_move_of_a_host_atom": "N, by 0.21 Å"}, "at_the_lowest_of_the_wall's_places": {"Sc in place of Al": {"distances_to_the_nearest_counter_ions_Å": [2.01, 2.03, 2.04, 2.07, 3.0], "Bader_charge": 1.87}, "the second Sc in place of Al": {"distances_to_the_nearest_counter_ions_Å": [2.0, 2.02, 2.03, 2.13, 2.82], "Bader_charge": 1.88}, "from_the_first_part_to_the_second_Å": [-0.12, 0.62, -3.15], "furthest_move_of_a_host_atom": "N, by 0.22 Å"}}, "from_the_last_filled_level_to_the_first_empty_one_on_the_k-mesh_deep_in_A_deep_in_B_and_at_the_lowest_place_eV": {"r²SCAN+rVV10": [4.89, 4.89, 4.8], "HSE06": [5.79, 5.79, 5.73], "with_the_walls_and_no_defect": {"r²SCAN+rVV10": 5.59, "HSE06": 6.35}}, "structure_in_r²SCAN+rVV10": {"about": "The atoms within 3.9 Å of the first-named part of the defect at the lowest of the wall's places, in Å from it.", "atoms": ["Sc 0.000 0.000 0.000", "N -0.645 -0.714 -1.762", "N -0.601 -1.260 1.470", "N -0.593 1.927 0.323", "N 2.074 0.009 -0.059", "N -3.000 0.019 -0.026", "Al -2.471 -1.180 1.356", "Al -2.471 1.817 0.302", "Al -2.494 -0.601 -1.742", "Al 2.567 -1.166 1.320", "Al 0.041 -2.942 1.017", "Al 0.044 2.382 2.019", "Al 0.046 -0.591 3.071", "Al 2.562 1.788 0.287", "Al 0.056 -2.371 -2.110", "Al 2.578 -0.568 -1.780", "Al 0.051 3.017 -1.046", "Sc -0.120 0.622 -3.152", "N -0.534 -3.463 -0.697", "N -0.540 1.181 3.355", "N 1.947 -0.575 3.008", "N 1.945 -2.917 0.975", "N 1.945 2.359 1.983", "N 1.952 -2.326 -2.098", "N 1.955 2.950 -1.077", "N 2.011 0.598 -3.128", "N -0.594 2.555 -2.734"]}, "run_times": ["r²SCAN+rVV10 relaxation of the unit cell in our DFT code, with starts or steps proposed by the learned potential PET-MAD, and its Berry phases (4 atoms): 26 s on 8 vCPUs (AMD EPYC).", "r²SCAN+rVV10 relaxations and elastic bands of a clean wall in our DFT code, with starts or steps proposed by the learned potential PET-MAD (108 atoms): 710 s on 8 vCPUs (AMD EPYC).", "r²SCAN+rVV10 single points in our DFT code, with a search for lower electronic states, 3 runs (108 to 216 atoms): 142 to 2,007 s each on 8 vCPUs (AMD EPYC).", "r²SCAN+rVV10 relaxations and elastic bands of the clean wall in the defect's cell, in our DFT code, with starts or steps proposed by the learned potential PET-MAD (216 atoms): 2,170 s on 16 vCPUs (AMD EPYC).", "r²SCAN+rVV10 relaxations of the defect with the wall at one place, in our DFT code, with starts or steps proposed by the learned potential PET-MAD, 10 runs (216 atoms): 141 to 211 s each on 8 vCPUs (AMD EPYC).", "r²SCAN+rVV10 relaxations in our DFT code, where the defect's forms at the wall's places differed, from each other's (216 atoms): 63 s on 8 vCPUs (AMD EPYC).", "r²SCAN+rVV10 elastic bands of one step of the wall, in our DFT code, with starts or steps proposed by the learned potential PET-MAD, 7 runs (216 atoms): 745 to 1,571 s each on 8 vCPUs (AMD EPYC).", "r²SCAN relaxation of the unit cell in our DFT code, with starts or steps proposed by the learned potential PET-MAD, and its Berry phases (4 atoms): 22 s on 8 vCPUs (AMD EPYC).", "r²SCAN single points in our DFT code, with a search for lower electronic states, 2 runs (216 atoms): 356 to 2,031 s each on 8 vCPUs (AMD EPYC).", "PBEsol relaxation of the unit cell in our DFT code, with starts or steps proposed by the learned potential PET-MAD, and its Berry phases (4 atoms): 20 s on 8 vCPUs (AMD EPYC).", "PBEsol single points in our DFT code, with a search for lower electronic states, 2 runs (216 atoms): 223 to 539 s each on 8 vCPUs (AMD EPYC).", "LDA relaxation of the unit cell in our DFT code, with starts or steps proposed by the learned potential PET-MAD, and its Berry phases (4 atoms): 17 s on 8 vCPUs (AMD EPYC).", "LDA single points in our DFT code, with a search for lower electronic states, 2 runs (216 atoms): 212 to 420 s each on 8 vCPUs (AMD EPYC).", "HSE06 relaxation of the unit cell in our DFT code, with starts or steps proposed by the learned potential PET-MAD (4 atoms): 19 s on 8 vCPUs (AMD EPYC).", "HSE06 single points in our DFT code, with a search for lower electronic states, 2 runs (216 atoms): 95 to 180 s each on one H200."]}